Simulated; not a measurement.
{"formula": "Pd3AuSn2", "space_group": "Pmc2_1", "property": "Mössbauer parameters", "of": {"nucleus": "119Sn"}, "method": {"name": "r²SCAN", "program": "dft", "known_error": "In our tests its isomer shifts missed 27 measured ones by 0.12 mm/s on average, and its splittings were typically a quarter off, and too large for tin(II)."}, "notes": ["The parameters are for atoms at rest. Velocities are for the γ ray of 23.87 keV. The splitting has the sign of eQVzz, for the excited level's tabulated quadrupole moment Q of −132 mb (Stone, IAEA, INDC(NDS)-0833, 2021). A site's number counts its element's sites in the structure's order.", "The isomer shift is against CaSnO₃ or SnO₂, from the density at the nucleus by a straight line that is fitted to the measured shifts of 27 sites. How well it ranks similar crystals hasn't been tested.", "Spin–orbit coupling is left out, which can move the gradients at and beside Au and Sn. In our tests it moved some heavy elements' by next to nothing, and Bi's in Bi₂Se₃ by over half."], "caution": "The crystal's structure or ground state is in some doubt; see the notes after the results.", "structure": {"cell": {"a": 4.488, "b": 8.234, "c": 5.666}, "sites": [["Pd", "2a", 0, 0.0367, 0], ["Pd", "2a", 0, 0.3119, 0.3399], ["Pd", "2b", 0.5, 0.1921, 0.7163], ["Au", "2b", 0.5, 0.4653, 0.0776], ["Sn", "2a", 0, 0.3477, 0.8246], ["Sn", "2b", 0.5, 0.1309, 0.2497]], "relaxed_in": "r²SCAN", "starting_structure": "a calculated one from the Alexandria database"}, "values": {"sites": {"Sn1": {"isomer_shift_mm_per_s": 1.63, "quadrupole_splitting_mm_per_s": -0.42, "Vzz_1e21_V_per_m2": 5.11, "asymmetry": 0.03, "Vzz_axis": "at 86° to its shortest bond (to Pd)"}, "Sn2": {"isomer_shift_mm_per_s": 1.62, "quadrupole_splitting_mm_per_s": -0.91, "Vzz_1e21_V_per_m2": 10.6, "asymmetry": 0.46, "Vzz_axis": "at 63° to its shortest bond (to Pd)"}}, "mean_isomer_shift_mm_per_s": 1.62}, "ground_state": {"method": "r²SCAN", "program": "dft", "energy_above_hull_meV_per_atom": 60, "magnetic_order": "none"}, "notes_on_the_results": {"notes": ["At Sn1, a coarser mesh of k-points changes the quadrupole splitting by 0.03 mm/s.", "By Löwdin's projections, Sn1's valence shell holds 1.42 s and 2.82 p electrons, of which the p orbital along the axis of Vzz holds 0.89 electrons, and the two across it 0.96 each on average; Sn2's valence shell holds 1.39 s and 2.73 p electrons, of which the p orbital along the axis of Vzz holds 0.84 electrons, and the two across it 0.94 each on average. These counts move charge from anions to cations, so they compare only between sites with like neighbours, and to about 0.03 electron. In our tests an imbalance of under 0.2 electron followed the gradient poorly. In a few test crystals an s electron was worth about +3.6 mm/s of shift, and a p electron −0.4.", "The remaining notes are on the crystal's structure and ground state.", "Another structure of this formula, one from the Materials Project in space group P-3m1, lies 14 meV per atom below the crystal."]}, "run_times": {"this_property": ["r²SCAN single point with electric field gradients, 2 runs (12 atoms): 19 s (450 k-points) and 32 s (924 k-points) on 16 vCPUs (Intel Xeon).", "r²SCAN single point (12 atoms, 450 k-points): 29 s on 16 vCPUs (Intel Xeon).", "Together these used 21 vCPU-minutes."]}}